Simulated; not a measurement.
{"formula": "K2Li2ZrO4", "space_group": "C2/m", "property": "spin–orbit splittings at the band edges", "method": {"name": "r²SCAN with spin–orbit coupling", "program": "dft", "known_error": "In our tests on 11 semiconductors with no atom heavier than tellurium, r²SCAN's split-off energies were typically 5% under the measured ones (in Carrier and Wei, arXiv:cond-mat/0403409), while its gaps are usually too narrow, and its spin splittings have had only one test against measurement (Sakano et al., arXiv:1205.3005)."}, "notes": ["The bands, and so the gap, were made self-consistent with spin–orbit coupling, with no atom moved.", "The crystal has an inversion, which with time reversal keeps every level twofold, so no band's spins are split.", "Coordinates of k are in the reciprocal axes of the conventional cell.", "The remaining notes are on the crystal's structure and ground state.", "The gap in r²SCAN is typically 20 to 30% too narrow, by our tests."], "values": {"r²SCAN_gap_without_the_coupling_eV": 4.28, "r²SCAN_gap_with_the_coupling_eV": 4.28, "valence_top_at": "zone-boundary point k = (1, 0, −0.5)", "conduction_bottom_at": "zone-boundary point k = (1, 0, 0)", "valence_spin_splitting_meV": 0, "valence_spin_splitting_coefficient_α_eV_Å": 0, "conduction_spin_splitting_meV": 0, "conduction_spin_splitting_coefficient_α_eV_Å": 0}, "structure": {"cell": {"a": 12.031, "b": 3.292, "c": 6.265, "beta": 110.34}, "sites": [["K", "4i", 0.14, 0, 0.5624], ["Li", "4i", 0.3178, 0, 0.0172], ["Zr", "2a", 0, 0, 0], ["O", "4i", 0.1866, 0, 0.1373], ["O", "4i", 0.4834, 0, 0.209]], "relaxed_in": "r²SCAN", "starting_structure": "a calculated one from the Alexandria database"}, "ground_state": {"method": "r²SCAN", "program": "dft", "energy_above_hull_meV_per_atom": 1, "magnetic_order": "none"}, "notes_on_the_results": {"notes": ["Without the coupling, neither edge is a threefold level that lies clear of the other bands, so no split-off energy is given."]}, "run_times": {"this_property": ["r²SCAN+SOC single point with band energies (9 atoms, 80 k-points, with a search for the band edges over many further k-points): 15 s on 16 vCPUs (Intel Xeon)."]}}